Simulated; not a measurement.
{"formula": "ScCrIr2Sb2", "space_group": "Pmn2_1", "property": "Bader charges", "method": {"name": "r²SCAN, with Bader's analysis of the density", "program": "our DFT code", "known_error": "In our tests on over 100 crystals, our DFT code's and VASP's mean charges of an element differed by 0.01 e in the median, and by about 0.3 e at most, in perchlorates, where our DFT code's match a calculation with all the electrons."}, "notes": ["Sites are numbered by element in the order of the structure's list, and are given only where an element's atoms differ by 0.05 e or more.", "A Bader charge is not an oxidation state: in a salt it's usually smaller, and in an alloy it also counts how the atoms share the space.", "Our own script averages the atoms' charges, and gives any maximum of the density on a bond between two like atoms of a non-metal or metalloid to those atoms.", "Electrons between the atoms, as in an electride, count as an atom's unless the density has a maximum there.", "The values leave out spin–orbit coupling.", "The remaining notes are on the crystal's structure and ground state.", "r²SCAN puts the magnetic metals Cr, Fe and Co too low in energy beside many of their compounds, so one that has been made can seem unstable, most of all where that element is among its competing phases.", "A non-collinear magnetic order, of which none was calculated, may be lower.", "r²SCAN can give a metal moments that are too large, or that the real one lacks, and can choose the wrong order."], "caution": "The crystal's structure or ground state is in some doubt; see the notes after the results.", "structure": {"cell": {"a": 4.393, "b": 8.756, "c": 6.184}, "sites": [["Sc", "2a", 0, 0.1262, 0], ["Cr", "2a", 0, 0.6227, 0.0111], ["Ir", "2a", 0, 0.3836, 0.2677], ["Ir", "2a", 0, 0.8636, 0.2428], ["Sb", "2a", 0, 0.1242, 0.4959], ["Sb", "2a", 0, 0.6255, 0.5193]], "relaxed_in": "r²SCAN", "starting_structure": "a calculated one from the Open Quantum Materials Database"}, "values": {"mean_charges_e": {"Sc": 1.61, "Cr": 1.0, "Ir": -1.5, "Sb": 0.19}, "charges_of_unlike_sites_e": {"Ir1": -1.41, "Ir2": -1.59, "Sb1": 0.12, "Sb2": 0.27}, "mean_basin_volumes_Å3": {"Sc": 10.8, "Cr": 12.1, "Ir": 24.8, "Sb": 23.2}}, "ground_state": {"method": "r²SCAN", "program": "our DFT code", "energy_above_hull_meV_per_atom": 13, "magnetic_order": "antiferromagnetic"}, "notes_on_the_results": {"notes": ["The remaining notes are on the crystal's structure and ground state.", "In its magnetic order, a distortion strains the crystal by up to 0.4% and shifts atoms by up to 0.02 Å, which is averaged out in the structure that is given."]}, "run_times": {"this_property": ["Our DFT code, r²SCAN single point with Bader charges (24 atoms, 192 k-points, spin-polarised): 7.4 min on 16 vCPUs (Intel Xeon)."]}}